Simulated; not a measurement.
{"formula": "In2O3", "space_group": "Pbcn", "property": "point defect", "of": {"defect": "interstitial Li"}, "method": {"name": "r²SCAN supercell at one k-point, searched from several starting structures in PBEsol, corrected for its size, and set against HSE06's band edges", "program": "VASP 6.6.1, with our DFT code for the band edges and the permittivity, and pydefect 0.10.1 for the correction", "known_error": "This sort of defect wasn't checked systematically, but donors' levels deeper than 0.1 eV were 0.4 eV from measured ones on average, and anion vacancies' 0.6 eV; formation energies were 0.5 eV off for Schottky and Frenkel pairs, nearly all in halides, and a like calculation of neutral oxygen vacancies was 0.8 eV off."}, "notes": ["Charges from +1 to −1 were calculated, in a supercell of 80 atoms whose images lie 11.0 Å apart. There, at one mean-value k-point, away from Γ, VASP relaxed eight defect structures with PBEsol, and then, with r²SCAN, the best at each charge that the defect held. A relaxation stops, often at its first step in the second functional, once it is predicted to gain under 4 meV more in the first or 8 meV in the second, and that gain is counted. One that runs out of steps may have up to 50 meV left. The size correction (after Kumagai and Oba) uses a static permittivity of 12.1 to 15.0 by axis.", "Only its likeliest places were calculated, so a lower one may have been missed. Only the nearest neighbours are listed, so longer bonds may be left out. HSE06 often makes so wide a gap too narrow, by a few tenths of an eV or, in the widest, by over 2 eV, so levels may lie further from one edge or both than is given, and one just inside the true gap may be missed. The edges' error also passes into the formation energies of charged states, and of those with a shallow or localised carrier.", "The remaining notes are on the crystal's structure and ground state.", "The gap of an oxide of Zn, Cd, In or tetravalent Sn in r²SCAN is often half the real one."], "caution": "The crystal's structure or ground state is in some doubt; see the notes after the results.", "structure": {"cell": {"a": 7.974, "b": 5.516, "c": 5.611}, "sites": [["In", "8d", 0.1146, 0.2475, 0.0288], ["O", "4c", 0, 0.9573, 0.25], ["O", "8d", 0.1508, 0.3903, 0.3955]], "relaxed_in": "r²SCAN", "starting_structure": "a calculated one from the Materials Project"}, "values": {"host_band_gap_eV": 2.48, "stable_charges": [1, 0], "transition_levels": [{"charges": "+1/0", "above_valence_band_eV": 2.46, "below_conduction_band_eV": 0.01, "kind": "shallow donor"}], "formation_energy_with_fermi_level_at_valence_band_top_eV": {"+1": -1.23, "0": 1.23}, "formation_energy_with_fermi_level_in_mid_gap_eV": 0.01, "growth_for_these_energies": {"favours_the_defect": "most", "chemical_potentials_from_elements_at_0_K_eV": {"Li": -1.83}, "in_equilibrium_with": ["solid InO from Alexandria", "solid LiInO₂ from the Materials Project"]}}, "ground_state": {"method": "r²SCAN", "program": "our DFT code", "energy_above_hull_meV_per_atom": 39, "magnetic_order": "none"}, "notes_on_the_results": {"notes": ["Aligned by the mean electrostatic potential, HSE06's valence-band top lies 0.74 eV below r²SCAN's, and its conduction-band bottom 0.15 eV above r²SCAN's, whose gap is 1.59 eV with the supercell's settings. Unless it is said below, a deep level stays put while those edges move, so its depth changes by that edge's shift.", "The level (+1/0) is shallow: no deeper state of its electron was found by a search that began in PBEsol, and a hydrogen-like model with a calculated band mass of 0.18 free-electron masses binds it by roughly 0.014 eV.", "At a charge of +1, it has 4 O at 1.83 to 1.93 Å.", "From its element at 0 K, whatever else that would form, it costs 1.83 eV less.", "O₂ is taken as no richer than at 1000 K and 1 bar, and all else is at 0 K. With the Fermi level less than 1.23 eV above the valence-band top its energy is below zero, so it would form until it had pushed the Fermi level back.", "The remaining notes are on the crystal's structure and ground state.", "The crystal lies 39 meV per atom above another structure of this formula, a measured one (COD 2310009) in space group Ia-3."]}, "run_times": {"this_property": ["Our DFT code, r²SCAN single point (20 atoms, 36 k-points): 10 s on 4 vCPUs (AMD EPYC).", "Our DFT code, HSE06 single point with band energies (20 atoms, 32 k-points, bands at 2 k-points): 2.6 min on 16 vCPUs (Intel Xeon).", "Our DFT code, r²SCAN single point with band energies (20 atoms, 90 k-points, bands at 4 k-points): 10 s on 4 vCPUs (AMD EPYC).", "Our DFT code, r²SCAN DFPT Γ-point phonons, permittivity and Born charges with their ground state (20 atoms, 72 k-points, further k-points of its own for the field's response): 2.3 min on 16 vCPUs (AMD EPYC).", "pydefect, finite-size charge corrections, 8 runs: 2 to 3 s each on 4 vCPUs (AMD EPYC), summing to 17 s.", "Its runs, timed or not, include those on the perfect crystal, and any on an element, but not those behind its hull of competing phases."]}}